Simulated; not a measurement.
{"formula": "Y6Ag2Ge", "space_group": "P-62m", "property": "magnetic moments under pressure", "method": {"name": "r²SCAN, from cells of slightly less and more volume with the shape and atoms relaxed, at 0 K", "program": "dft", "known_error": "In our tests of r²SCAN on three strongly magnetic metals, the net moment's fall with pressure was within 12% of the measured one in two of them, but three times too small in YFe₂, and in 29 crystals whose d ln m/d ln V was 1 or more, another meta-GGA found no magnetic order in half, and typically differed by a factor of two in the rest."}, "notes": ["The remaining notes are on the crystal's structure and ground state.", "r²SCAN can give a metal moments that are too large, or that the real one lacks, and can choose the wrong order."], "structure": {"cell": {"a": 8.255, "c": 4.126}, "sites": [["Y", "3f", 0.2535, 0, 0], ["Y", "3g", 0.5981, 0, 0.5], ["Ag", "2c", "1/3", "2/3", 0], ["Ge", "1b", 0, 0, 0.5]], "relaxed_in": "r²SCAN", "starting_structure": "a calculated one from the Open Quantum Materials Database"}, "values": {"log_moment_slope_with_log_volume": 0.36, "hydrostatic_bulk_modulus_GPa": 58.3}, "ground_state": {"method": "r²SCAN", "program": "dft", "energy_above_hull_meV_per_atom": 69, "magnetic_order": "ferromagnetic"}, "notes_on_the_results": {"notes": ["With 2% less and more volume (steps of 0.02 in ln V), and the shape and atoms relaxed, in the same magnetic order, the pressure changes by +1.21 and −1.12 GPa, which is a bulk modulus of 58.3 GPa. Each 1% of volume changes a by 0.38% and c by 0.24%.", "The integral of the spin density's size, which is 0.53 μB per atom, changes by −0.76% when squeezed and by +0.67% when stretched, so d ln m/d ln V is 0.36. The net moment changes by −0.001 and 0.000 μB per formula unit."]}, "run_times": {"this_property": ["r²SCAN relaxation in a fixed cell, 5 runs (9 atoms, 432 k-points, spin-polarised): from 29 s (1 step) to 77 s (2 steps) on 16 vCPUs, summing to 4.2 min."]}}